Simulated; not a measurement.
{"formula": "LiU2O6", "space_group": "Pnn2", "property": "effective masses", "method": {"name": "r²SCAN+U without spin–orbit coupling or phonons, as the bare bands' conductivity masses, averaged over each edge's carriers at 300 K", "program": "The DFT code and BoltzTraP2 26.3.1"}, "notes": ["A carrier's mass is the harmonic mean over directions.", "The distance to the next band is the least at one k-point, among the states within 0.1 eV of the edge.", "A density-of-states mass is that of one band with both spins which would hold as many carriers.", "The moments are held in their order, which a real crystal may have lost at 300 K. Another order, even of nearly the same energy, can halve or double a heavy mass.", "Values are capped at 50 mₑ. A heavier mass is only rough, and the interpolation's noise can make it far too light.", "These masses can depend strongly on the U, and with the same U two codes differed by a quarter in one of our tests. Real carriers in such a crystal may hop as small polarons, which are left out.", "In reality an actinide's 5f bands are much changed by spin–orbit coupling and by correlation, which are left out, so the figures for any edge that is made of them are only a rough guide.", "Coordinates of k are in the reciprocal axes of the conventional cell.", "The remaining notes are on the crystal's structure and ground state.", "The ground state's moments on uranium are the spins alone, without the orbital moments that spin–orbit coupling brings. The real moments on uranium, and their order, may be quite different, or they may vanish.", "In our tests on UO₂, CeO₂ and CeF₃, the gap in r²SCAN+U was about 1 to 3 eV too narrow (against the measured gaps in Chen and Kaltsoyannis, J. Phys. Chem. C 126, 11426, 2022; Lukens et al., Chemical Science, 2023; and Itoh et al., Journal of Luminescence, 2009).", "With spin–orbit coupling a gap in r²SCAN+U is usually too narrow, so it needn't be nearer the real one than the gap without.", "r²SCAN+U can choose the wrong magnetic order, or give one to a crystal that really has none.", "With a U, an order of the f orbitals can distort a crystal far more than it really does."], "caution": "Some of these results are doubtful; see the notes after them.", "values": {"electron_mass_mₑ": "over 50", "electron_masses_by_direction_mₑ": {"along a": "over 50", "along b": "over 50", "along c": "over 50"}, "electron_density_of_states_mass_mₑ": 35, "effective_density_of_conduction_states_at_300_K_per_cm3": 5.2e+21, "conduction_bottom_at": "zone-boundary point k = (0.5, 0.5, 0.5)", "distance_to_the_next_conduction_band_of_its_spin_eV": 0.0, "distance_to_the_conduction_bottom_of_the_other_spin_eV": 0.02, "hole_mass_mₑ": "over 50", "hole_masses_by_direction_mₑ": {"along a": "over 50", "along c": "over 50", "along b": "over 50"}, "hole_density_of_states_mass_mₑ": 25, "effective_density_of_valence_states_at_300_K_per_cm3": 3.2e+21, "valence_top_at": "Γ", "distance_to_the_next_valence_band_of_its_spin_eV": 0.0, "distance_to_the_valence_top_of_the_other_spin_eV": 0.72}, "structure": {"cell": {"a": 5.111, "b": 5.41, "c": 9.305}, "sites": [["Li", "2a", 0, 0, 0], ["U", "2b", 0, 0.5, 0.1805], ["U", "2b", 0, 0.5, 0.8129], ["O", "4c", 0.1803, 0.3396, 0.0016], ["O", "4c", 0.2285, 0.8162, 0.1713], ["O", "4c", 0.2394, 0.827, 0.8222]], "relaxed_in": "r²SCAN+U (U = 1 eV on uranium)", "starting_structure": "a calculated one from the Alexandria database"}, "ground_state": {"method": "r²SCAN+U", "program": "dft", "energy_above_hull_meV_per_atom": 69, "magnetic_order": "ferromagnetic", "kind_of_order_is_decided_in_this_method": false}, "notes_on_the_results": {"notes": ["Electrons, whose edge lies at the zone-boundary point k = (0.5, 0.5, 0.5): 66 mₑ along a, 580 along b and 640 along c, with a harmonic mean of 160. Their density-of-states mass, that of one band with both spins which would hold as many carriers as all their valleys do, is 35.2 mₑ. At the edge's own wavevector, the next band of its spin lies 0.01 eV higher. Among the states within 0.1 eV of the edge, that vertical distance falls to zero. The other spin's edge lies about 0.02 eV higher.", "Holes, whose edge lies at Γ: 73 mₑ along a, 390 along c and 920 along b, with a harmonic mean of 170. Their density-of-states mass, that of one band with both spins which would hold as many carriers as all their valleys do, is 25.3 mₑ. At the edge's own wavevector, the next band of its spin lies 0.03 eV lower. Among the states within 0.1 eV of the edge, that vertical distance falls to zero. The other spin's edge lies about 0.72 eV lower.", "The gap of these bands, 1.49 eV, is well under HSE06's, 2.95, so their edges may be other states than the real ones, or have other shapes.", "The remaining notes are on the crystal's structure and ground state.", "The crystal's relaxation began in space group Pnnm with 18 atoms in the primitive cell, and didn't keep that symmetry.", "The magnetic order is undecided, since the lowest states are too close to rank with confidence."], "on_the_method": {"known_error": "We have no test on magnets or on bands as narrow as its electrons' and holes', whose masses depend strongly on the functional and the U, and whose real carriers often hop as small polarons."}}, "run_times": {"this_property": ["r²SCAN+U single point with band energies, 4 runs (18 atoms, 192 k-points, spin-polarised): from 82 s (bands at 40 k-points) to 4.1 min (bands at 320 k-points) on 16 vCPUs (Intel Xeon), summing to 10 min.", "BoltzTraP2, band interpolation and Boltzmann transport (18 atoms, 16 bands, 50 irreducible k-points): 7 s on 4 vCPUs (Intel Xeon).", "Together these used 2.8 vCPU-hours."]}}